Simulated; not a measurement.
{"formula": "MnAl3", "space_group": "Pnma", "property": "magnetic ground state among collinear orders", "method": {"name": "r²SCAN", "program": "dft", "known_error": "On metals of V to Ni other than oxides and halides in our tests, it told rightly whether a magnet has a net moment or is an antiferromagnet in 82 of 96, made strong magnets' net moments 14% too large on average, and gave moments to 13 of 22 that have no magnetic order. Its competing phases and elements may have used any of our builds. Put on one zero, their energies agreed within 0.13 meV per atom in nine of ten, but about one magnetic run in fifty ended in another state."}, "notes": ["The moments are spins alone, and a site's is that within a sphere whose radius is about 0.4 of its atom's shortest bond.", "A label such as Al1 counts that element's sites, in the structure's order.", "The polarisation is averaged over about 0.1 eV.", "Moments that are too large can reverse the polarisation's sign, as they do in iron.", "In our tests r²SCAN made most magnetic metals' net moments too large, a few by over half. A weak moment can be several times too large, and even a large one may not be real."], "caution": "Some of these results are doubtful; see the notes after them.", "structure": {"cell": {"a": 5.053, "b": 8.784, "c": 5.362}, "sites": [["Mn", "4c", 0.1151, 0.25, 0.1243], ["Al", "4c", 0.5769, 0.25, 0.8858], ["Al", "8d", 0.2205, 0.5082, 0.8642]], "relaxed_in": "r²SCAN", "starting_structure": "a calculated one from the Alexandria database"}, "values": {"magnetic_order": "ferromagnetic", "kind_of_order_is_decided_in_this_method": true, "net_moment_μB_per_formula_unit": 2.77, "magnetisation_T": 0.54, "site_moments_μB": {"Mn": 3.0, "Al1": -0.07, "Al2": -0.06}, "spin_polarisation_at_fermi_level_percent": 2, "list_of_orders": [{"order": "parallel spins", "energy_meV_per_magnetic_atom": 0}, {"order": "spins opposed in none of the Mn–Mn pairs at 2.86 Å and 1/4 at 4.74 Å", "energy_meV_per_magnetic_atom": 8.8}, {"order": "spins opposed in none of the Mn–Mn pairs at 2.86 Å and half at 4.74 Å", "energy_meV_per_magnetic_atom": 12.2}, {"order": "spins opposed in none of the Mn–Mn pairs at 2.86 Å and 3/4 at 4.74 Å", "energy_meV_per_magnetic_atom": 12.3}, {"order": "spins opposed in all of the Mn–Mn pairs at 2.86 Å and all at 4.74 Å", "energy_meV_per_magnetic_atom": 136}]}, "ground_state": {"method": "r²SCAN", "program": "dft", "energy_above_hull_meV_per_atom": 93}, "notes_on_the_results": {"notes": ["By their coarse meshes of k-points, the list's energies can be several meV off.", "The crystal's relaxation moved far from the starting structure.", "Another structure of this formula, one built by analogy with a form of CrAl₃, in space group I4/mmm, lies 88 meV per atom below the crystal.", "This is the lowest state found from 34 collinear starts. The list's distances and energies, per Mn, are from rougher runs with fewer k-points, on one structure close to the final one. With the two compared states relaxed and with the full k-points, the best other state lies 7.3 meV per Mn higher. The list leaves out further states.", "Parallel spins end 213 meV per Mn lower from a later start than from their first one, which may come from another structure, other moments or another filling of the orbitals."]}}